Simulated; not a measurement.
{"subject": "Segregation of Ti in place of Ru to the Σ3 (112)[1-10] symmetric tilt boundary of RuAl (CsCl type)", "series": ["Guests in place of Ru at the Σ3 (112)[1-10] symmetric tilt boundary of RuAl (CsCl type), in which the guest changes", "Ti in place of Ru at the grain boundaries of RuAl (CsCl type), in which the boundary changes"], "method": "Plane-wave PAW r²SCAN, at a cutoff of 450 eV, with no spin–orbit coupling, zero-point energy or entropy. The periodic cell has 176 sites and one guest for every 0.87 nm² of the boundary, 9.9 Å from its images. Its size is fixed, and its second boundary, whose atoms are held, is 13.5 Å away. The learned potential PET-MAD proposed forms at the boundary from 30 starts. r²SCAN relaxed 3 of those forms, mostly the likeliest to be lowest. The perfect crystal, in a cell of 128 sites, was searched likewise. Throughout, the perfect crystal included, the guest replaces one Ru atom. It may prefer another sort of site, which isn't compared here. A guest beside a vacancy wasn't tried, and a large one may lie lower there. Relaxations ran to 0.015 eV/Å, looser than the program's default, on 4 k-points with a Gaussian smearing of 0.25 eV. Each energy is a single point on 24 k-points, at a smearing of 0.15 eV, with a search for lower electronic states, extrapolated to no smearing. In those the program solves a few k-points and interpolates to the rest, which isn't its default, and the search's trials take a coarser mesh. The other cells' meshes are about as dense. The other methods are such single points on r²SCAN's lowest structures, scaled to their own volume of RuAl: PBEsol (360 eV, lengths × 0.9975) and RPBE (360 eV, lengths × 1.0131). Neighbours are an element's atoms up to 1.25 times as far as its nearest. A segregation energy is a form's energy less that of the guest's lowest form in the perfect crystal, so a negative one means that the boundary binds it. Whether the guest would dissolve or precipitate isn't tested.", "known_errors": "In our tests on 6 cases in conducting compounds, twice the area moved the lowest segregation energy by 0.03 eV on average (3% of the mean size, and at most 0.05 eV), and the change in the work of separation by 0.02 eV on average (2% of the mean size, and at most 0.03 eV). Harder searches on other potentials found a form over 0.05 eV lower, in the bulk or at the boundary, in 1 of 20 random cases, and on the faces in 1 of 20. The wider cells were of NiAl, RuAl and TiN, the searches were in those, ZrN and TaN, and neither had a silicide or an antisite.", "lab_check": "Too few measurements could be compared to pass or fail our segregation energies in conducting compounds. Against the only one, a loosely measured free energy in NiAl, r²SCAN bound the guest too strongly, by 438% of the measured size.", "clean_boundary": {"method": "r²SCAN", "crystal": "CsCl type", "sigma": 3, "disorientation_deg": 60.0, "energy_J_m2": 0.633, "excess_volume_A": 0.14, "work_of_separation_J_m2": 4.86, "roomiest_hole_radius_A": 1.87, "roomiest_hole_radius_in_the_bulk_A": 1.67, "repeat_in_coincidence_cells": 1, "found_by": "A search of 1,492 trials on interatomic potentials, ranked by the learned PET-MAD, varied the grains' slide, the boundary's number of atoms and its repeat, at the crystal's composition. r²SCAN relaxed the lowest candidates, and this is the lowest of those that ended soundly, or the simplest that ties with it."}, "doubts": ["Some of these results are doubtful; see the notes after them."], "in_the_perfect_crystal": [{"form": "in place of Ru", "r²SCAN": {"site_without_the_guest": {"neighbours": "8 Al at a mean 2.58 Å and 6 Ru at a mean 2.98 Å", "Voronoi_volume_A3": 13.3}, "guest_to_neighbours_A": {"Al": [2.74, 2.74, 2.74, 2.74, 2.74, 2.74, 2.74, 2.74], "Ru": [2.85, 2.85, 2.85, 2.85, 2.86, 2.86]}, "guest_Voronoi_volume_A3": 14.4, "largest_move_of_the_host_A": 0.15, "guest_Bader_charge_e": 1.24}}], "at_the_boundary": [{"form": "in place of Ru, 1.3 Å from the plane", "such_places_per_nm2": 9.18, "r²SCAN": {"site_without_the_guest": {"neighbours": "6 Ru at a mean 2.89 Å and 7 Al at a mean 2.62 Å", "Voronoi_volume_A3": 13.6}, "guest_off_that_site_A": 0.31, "guest_to_neighbours_A": {"Ru": [2.34, 2.68, 2.68], "Al": [2.62, 2.78, 2.78, 2.8, 2.8, 2.81, 2.93, 3.25]}, "guest_Voronoi_volume_A3": 14.5, "largest_move_of_the_host_A": 0.26, "guest_Bader_charge_e": 1.26, "segregation_energy_eV": -0.82}}, {"form": "in place of Ru, 2.5 Å from the plane (the tightest site)", "such_places_per_nm2": 9.18, "r²SCAN": {"site_without_the_guest": {"neighbours": "8 Al at a mean 2.58 Å and 6 Ru at a mean 3.01 Å", "Voronoi_volume_A3": 13.3}, "guest_to_neighbours_A": {"Al": [2.66, 2.71, 2.71, 2.71, 2.73, 2.73, 2.76, 2.81], "Ru": [2.68, 2.69, 2.83, 3.02, 3.05, 3.05]}, "guest_Voronoi_volume_A3": 14.4, "largest_move_of_the_host_A": 0.22, "guest_Bader_charge_e": 1.23, "segregation_energy_eV": 0.05}}, {"form": "in place of Ru, on the plane (the roomiest site)", "such_places_per_nm2": 4.59, "r²SCAN": {"site_without_the_guest": {"neighbours": "8 Al at a mean 2.64 Å and 6 Ru at a mean 2.98 Å", "Voronoi_volume_A3": 14.0}, "guest_to_neighbours_A": {"Al": [2.69, 2.73, 2.75, 2.77, 2.82, 2.82, 2.84, 2.85], "Ru": [2.82, 2.82, 2.88, 2.88, 2.89, 2.97]}, "guest_Voronoi_volume_A3": 15.0, "largest_move_of_the_host_A": 0.17, "guest_Bader_charge_e": 1.26, "segregation_energy_eV": 0.07}}], "lowest_form": {"segregation_energy_eV": {"r²SCAN": -0.82, "PBEsol": -0.84, "RPBE": -0.76}, "agreement": "The methods agree on the sign. In r²SCAN, PBEsol and RPBE the boundary binds the guest. They span 0.08 eV, or 10% of the largest."}, "cohesion": {"method": "The cell is parted at the weakest cut that was found for the clean boundary (others may be as weak) by 13 Å of vacuum, with a dipole correction, and relaxed. The change in the work of separation is the guest's energy on the faces less that in its lowest form at the boundary (Rice and Wang's measure), so a positive one strengthens it and a negative one embrittles it. This is ideal brittle parting, with no plasticity, and it matters only as far as the guest gathers there. r²SCAN relaxed 2 of the potential's forms on the faces.", "lab_check": "Too few measurements could be compared to pass or fail our changes to cohesion in conducting compounds. r²SCAN had the right sign for 0 of 2 guests that mechanical tests find to strengthen NiAl's boundaries, or for 2 of 2 with the guest left where the cut finds it. No other compound was checked.", "doubts": ["Some of these results are doubtful; see the notes after them."], "with_the_guest_in_its_lowest_form_on_or_just_under_either_face": {"form": "1.0 Å beyond the outermost plane of a face that ends in Al and Ru, with one Ru site left empty on the other face", "r²SCAN": {"site_without_the_guest": {"neighbours": "5 Al at a mean 2.57 Å and 3 Ru at a mean 2.85 Å"}, "guest_to_neighbours_A": {"Ru": [2.34, 2.34, 2.4], "Al": [2.7, 3.14, 3.14]}, "largest_move_of_the_host_A": 0.32, "guest_Bader_charge_e": 1.11, "change_in_work_function_eV": -0.42, "segregation_energy_eV": -2.21}, "change_in_work_of_separation_eV_per_guest": {"r²SCAN": -1.39, "PBEsol": -1.65, "RPBE": -1.32}, "at_this_coverage": {"r²SCAN": {"J_m2": -0.26, "percent_of_the_clean_work": -5.3}}, "agreement": "The methods agree on the sign. In r²SCAN, PBEsol and RPBE it lowers the work of separation of the boundary. They span 0.33 eV, or 20% of the largest."}, "with_the_guest_left_where_that_cut_finds_it": "the same form", "notes_on_the_results": {"doubts": ["In r²SCAN, on the faces, the cell without the guest is magnetic, which may be an artefact."]}}, "structure": {"about": "The lowest form at the boundary, relaxed in r²SCAN, in Å, from the guest outwards. The boundary is normal to z.", "cell": [[8.437, 5.167, 0.0], [-8.437, 5.167, 0.0], [0.0, 0.0, 27.069]], "atoms": "Ti 0.00 0.00 0.00; Ru 0.00 -0.37 2.31; Al 0.00 2.60 -0.32; Ru 2.10 1.36 0.97; Ru -2.10 1.36 0.97; Al 2.20 -1.26 1.12; Al -2.21 -1.26 1.12; Al -2.21 0.74 -1.55; Al 2.21 0.74 -1.55; Al 0.00 -2.80 -0.30; Al 0.00 -1.08 -2.73; Ru 0.00 1.49 -2.61; Ru 2.06 -1.83 -1.36; Ru -2.06 -1.83 -1.36; Al 0.00 2.22 2.37; Al 0.00 -2.93 2.42; Al 2.13 0.58 3.54; Al -2.13 0.58 3.54; Ru -2.13 3.29 -1.43; Ru 2.13 3.29 -1.43; Ru 4.23 -0.15 -0.22; Ru -4.23 -0.15 -0.22; Ru 2.11 -0.19 -3.90; Ru -2.11 -0.19 -3.90; Ru 2.12 -3.78 1.04; Ru -2.12 -3.78 1.04; Ru 0.00 -3.64 -2.69; Ru -2.11 -2.00 3.52; Ru 2.11 -2.00 3.52; Ru 4.24 -0.28 2.32; Ru -4.24 -0.28 2.32; Al -4.24 2.41 -0.34; Al 4.24 2.41 -0.34; Al 0.00 4.11 -2.70; Al 0.00 -1.20 4.81; Ru 0.00 1.40 4.76; Al -2.10 2.39 -3.88; Al 2.10 2.39 -3.88; Ru 0.00 5.05 -0.21; Al -4.21 -1.05 -2.71; Al 4.21 -1.05 -2.70; Ru -2.09 3.17 3.48; Ru 2.09 3.17 3.48; Al 0.00 0.65 -5.11; Al -2.08 -2.76 -3.88; Al 2.09 -2.76 -3.88; Ru -4.25 1.54 -2.73; Ru 4.25 1.54 -2.73; Al -4.21 2.28 2.42; Al 4.22 2.28 2.42; Ru 0.00 4.85 2.32; Ru 0.00 -1.94 -5.14; Ru 0.00 3.23 -5.13; Ru 0.00 -3.77 4.80; Al 0.00 3.98 4.80; Ru -2.11 -0.29 5.97; Ru 2.11 -0.29 5.97; Al -4.22 -1.19 4.79; Al 4.23 -1.19 4.79; Al 6.33 -1.20 1.04; Al -6.33 -1.20 1.04; Ru 4.22 1.40 4.79; Ru -4.22 1.40 4.79; Al -6.33 0.71 -1.49; Al 6.33 0.71 -1.49; Al 4.22 0.63 -5.14; Al -4.22 0.63 -5.14; Al 2.10 2.29 5.96; Al -2.11 2.29 5.96; Al 2.11 -1.06 -6.33; Al -2.11 -1.06 -6.33; Al 0.00 -4.52 -5.12; Ru -2.11 1.52 -6.33; Ru 2.11 1.52 -6.33; Ru -4.22 -1.95 -5.13; Ru 4.22 -1.95 -5.13; Al 2.11 -2.87 5.98; Al -2.11 -2.87 5.98; Al 0.00 0.55 7.21; Al 6.34 0.59 3.56; Al -6.34 0.58 3.56; Ru -6.33 -0.20 -3.89; Ru 6.33 -0.20 -3.89; Ru 0.00 -2.03 7.22; Ru 0.00 -0.23 -7.56; Ru -2.11 -3.65 -6.33; Ru 2.11 -3.65 -6.33; Ru 0.00 3.13 7.21; Al 0.00 2.34 -7.57; Al 0.00 -2.83 -7.58; Al -4.22 0.55 7.22; Al 4.22 0.55 7.22; Al 0.00 -4.62 7.22; Ru 4.22 -2.03 7.21; Ru -4.22 -2.03 7.21; Ru 4.22 -0.23 -7.57; Ru -4.22 -0.23 -7.57; Ru -6.33 -0.30 5.98; Ru 6.33 -0.30 5.98; Al 2.11 -1.13 8.41; Al -2.11 -1.13 8.41; Ru 2.11 1.45 8.41; Ru -2.11 1.45 8.41; Al 4.22 2.34 -7.57; Al -4.22 2.34 -7.57; Al -6.32 -1.06 -6.32; Al 6.33 -1.06 -6.32; Al 2.11 0.64 -8.75; Al -2.11 0.64 -8.75; Ru 0.00 4.93 -7.56; Ru 2.11 -1.95 -8.75; Ru -2.11 -1.95 -8.76; Ru 2.11 -3.72 8.41; Ru -2.11 -3.72 8.41; Ru 2.11 3.22 -8.76; Ru -2.11 3.22 -8.76; Ru 0.00 -0.29 9.65; Al 0.00 2.29 9.66; Al 0.00 -1.14 -9.97; Al 0.00 -2.88 9.66; Ru 0.00 1.44 -10.04; Ru 4.22 -0.29 9.65; Ru -4.22 -0.29 9.65; Al 6.33 -1.13 8.41; Al -6.33 -1.13 8.41; Ru 0.00 -3.73 -10.04; Al 0.00 4.03 -9.97; Al 4.22 2.29 9.66; Al -4.22 2.29 9.66; Ru 0.00 4.88 9.65; Al 6.33 0.64 -8.75; Al -6.33 0.64 -8.75; Al 4.22 -1.14 -9.98; Al -4.22 -1.14 -9.98; Ru 4.22 1.44 -10.03; Ru -4.22 1.44 -10.03; Al 2.11 0.60 10.83; Al -2.11 0.60 10.83; Ru 2.11 -1.99 10.84; Ru -2.11 -1.99 10.84; Ru -2.11 -0.29 -11.23; Ru 2.11 -0.29 -11.23; Ru 2.11 3.18 10.84; Ru -2.11 3.18 10.84; Al -2.11 2.32 -11.13; Al 2.11 2.32 -11.13; Al -2.11 -2.85 -11.13; Al 2.11 -2.85 -11.13; Al 0.00 -1.17 12.06; Ru 0.00 1.41 12.12; Al 0.00 0.70 -12.49; Al 6.33 0.60 10.83; Al -6.33 0.60 10.83; Ru 0.00 -1.90 -12.49; Ru 0.00 -3.76 12.12; Al 0.00 4.00 12.06; Al 4.22 -1.17 12.06; Al -4.22 -1.17 12.06; Ru -6.33 -0.29 -11.23; Ru 6.33 -0.29 -11.23; Ru 0.00 3.26 -12.49; Ru 4.22 1.41 12.12; Ru -4.22 1.41 12.12; Al -4.22 0.70 -12.49; Al 4.22 0.70 -12.49; Al 0.00 -4.47 -12.49; Ru -4.22 -1.90 -12.49; Ru 4.22 -1.90 -12.49; Ru -2.11 -0.29 13.32; Ru 2.11 -0.29 13.32; Al -2.11 2.32 13.22; Al 2.11 2.32 13.22; Al -2.11 -2.85 13.22; Al 2.11 -2.85 13.22; Ru -6.33 -0.29 13.32; Ru 6.33 -0.29 13.32"}, "notes_on_the_results": {"doubts": ["In r²SCAN, at the boundary, the cell without the guest is magnetic, which may be an artefact."]}, "run_times": ["relaxations with the learned potential PET-MAD, which propose the guest's sites, 3 runs (128 to 176 atoms): 43 to 238 s each on 16 vCPUs (AMD EPYC).", "r²SCAN relaxation, 7 runs (128 to 176 atoms): 93 to 409 s each on 8 vCPUs (AMD EPYC).", "r²SCAN single point, with a search for lower electronic states, in the DFT code (128 atoms): 162 s on 16 vCPUs (AMD EPYC).", "r²SCAN single point, with a search for lower electronic states, in the DFT code, 6 runs (128 to 176 atoms): 34 to 101 s each on one H200.", "PBEsol stresses of the perfect crystal, for its lattice, in the DFT code (2 atoms): 5 s on 16 vCPUs (AMD EPYC).", "PBEsol single point, with a search for lower electronic states, in the DFT code, 6 runs (128 to 176 atoms): 17 to 39 s each on one H200.", "RPBE stresses of the perfect crystal, for its lattice, in the DFT code (2 atoms): 5 s on 16 vCPUs (AMD EPYC).", "RPBE single point, with a search for lower electronic states, in the DFT code, 3 runs (128 to 176 atoms): 24 to 55 s each on one H200.", "RPBE single point, with a search for lower electronic states, in the DFT code, 3 runs (128 to 176 atoms): 21 to 40 s each on one H100.", "r²SCAN relaxation, 3 runs (176 atoms): 25 to 51 s each on one H200.", "r²SCAN relaxation (176 atoms): 31 s on one H100.", "r²SCAN single point, with a search for lower electronic states, in the DFT code (176 atoms): 88 s on one H100."]}